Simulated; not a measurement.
{"formula": "CdRhF6", "space_group": "R-3", "property": "band gap", "method": {"name": "HSE06, without phonons or spin–orbit coupling", "program": "dft", "known_error": "In our one test on a magnet of a 4d or 5d metal HSE06's gap was about 2 eV wider than the measured one, and in 44 magnetic insulators of 3d metals it missed by 0.7 eV on average."}, "notes": ["The least direct gap is taken within one spin.", "An atomic sphere holds only a third to three quarters of a 4d or 5d ion's spin.", "Coordinates of k are in the reciprocal axes of the conventional cell.", "The remaining notes are on the crystal's structure and ground state.", "r²SCAN can choose the wrong magnetic order, or give one to a crystal that really has none."], "caution": "The crystal's structure or ground state is in some doubt; see the notes after the results.", "structure": {"cell": {"a": 5.123, "c": 14.452}, "sites": [["Cd", "3a", 0, 0, 0], ["Rh", "3b", 0, 0, 0.5], ["F", "18f", 0.0091, 0.3073, 0.4222]], "relaxed_in": "r²SCAN", "starting_structure": "a calculated one from the Materials Project"}, "values": {"band_gap_eV": 2.21, "gap_type": "indirect, but nearly direct", "valence_top_at": "zone-boundary point k = (0, 0.5, 1)", "conduction_bottom_at": "Γ", "least_direct_gap_eV": 2.23, "least_direct_gap_at": "Γ", "sizes_of_the_largest_moments_within_atomic_spheres_μB": {"Rh": 0.63}}, "ground_state": {"method": "r²SCAN", "program": "dft", "energy_above_hull_meV_per_atom": 0, "band_gap_eV": 0.37, "magnetic_order": "ferromagnetic", "kind_of_order_is_decided_in_this_method": false}, "notes_on_the_results": {"notes": ["Both edges belong to the minority spin.", "The remaining notes are on the crystal's structure and ground state.", "The magnetic order is undecided, since the lowest states are too close to rank with confidence.", "The gap depends on the order: in r²SCAN and on the same k-points, another state, with opposed spins and no net moment, has a gap that is 0.07 eV wider.", "The ground state leaves out spin–orbit coupling, which is strong on Rh, and can change or remove the moments, and with them the order and any gap."]}, "run_times": {"this_property": ["HSE06 single point with band energies (8 atoms, 4×4×4 k-mesh, bands at 1 k-point, spin-polarised): 17 s on 16 vCPUs (AMD EPYC)."]}}